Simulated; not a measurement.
{"formula": "Ba2Ta15O32", "space_group": "R-3", "property": "lattice thermal conductivity", "of": {"temperature_K": 600}, "method": {"name": "the phonons' Boltzmann equation with three-phonon, four-phonon and isotope scattering but none by electrons, and wave-like tunnelling between branches, on forces from r²SCAN", "program": "The DFT code, phono3py 4.13 and FourPhonon 1.3, with our own scripts for the force constants", "known_error": "In our test on six metals, against the lattice's part in published calculations that have the electrons' scattering, three came within 15% and three were about 2 to 4 times too high, and four carbides and nitrides that we checked for their high values were 4 to 9 times too high."}, "notes": ["The conductivity is a mean over directions, for the perfect lattice as it is at 0 K, whether or not that survives to this temperature.", "The force constants were fitted to the forces in 48 randomly displaced supercells, without the long-range forces of Born charges, which need a gap.", "In r²SCAN the crystal has no gap, or one of under 0.1 eV. Heat that electrons carry, which is most of a good metal's, is left out, and so is their scattering of phonons. In our test, InAs, InSb and black phosphorus, whose calculated gaps are under 0.1 eV, came within 13% of their measured conductivities. Cu, TiC and θ-TaN came within 15% of the lattice's part in published calculations that have that scattering, but W was 4 times as high. Al was about 2 to 3.5 times as high as published even without it. TiN, HfN, TaC and NbC, which were checked for their high values, were 4 to 9 times as high as published lattice parts.", "The strongest bonds set the cubic forces' share, which says little of a loosely held atom.", "The carriers' medians are weighted by the heat that each mode carries, and that of the free path needn't be the product of the other two. These medians follow whichever modes still carry the heat, so more scattering can raise them.", "Branches are counted from the lowest at each wavevector.", "The phonons' mesh has 75 wavevectors, and a listed mode's share of the heat is that of all its equivalent wavevectors together. The modes nearest Γ also stand for the longer waves that the mesh misses, so their shares, and those of the lowest frequencies, depend on the mesh.", "Tunnelling between branches is in the conductivity, and is left out of the shares of the heat and of the medians.", "The grains' walls are taken to scatter every phonon. The values by axis within one grain have the bulk crystal's tunnelling.", "An element's sites are numbered in the order in which the structure lists them.", "The heat capacity and the diffusivity too are the vibrations' alone.", "The supercells' electrons are smeared by 0.2 eV, which weakens any anomaly that comes from the Fermi surface.", "Wavevectors q are in the reciprocal axes of the conventional cell.", "The values leave out spin–orbit coupling."], "caution": "Some of these results are doubtful; see the notes after them.", "structure": {"cell": {"a": 7.8, "c": 35.605}, "sites": [["Ba", "6c", 0, 0, 0.3603], ["Ta", "3a", 0, 0, 0], ["Ta", "6c", 0, 0, 0.1389], ["Ta", "18f", 0.0233, 0.2147, 0.5324], ["Ta", "18f", 0.0696, 0.4741, 0.401], ["O", "6c", 0, 0, 0.2377], ["O", "18f", 0.0104, 0.2146, 0.0317], ["O", "18f", 0.0297, 0.2352, 0.4314], ["O", "18f", 0.0589, 0.2337, 0.293], ["O", "18f", 0.06, 0.2364, 0.8958], ["O", "18f", 0.0724, 0.2381, 0.1668]], "relaxed_in": "r²SCAN", "starting_structure": "a measured one from the Crystallography Open Database"}, "values": {"conductivity_W_per_m_K": 1.4, "conductivity_by_axis_W_per_m_K": {"a": 1.5, "b": 1.5, "c": 1.2}, "isotopically_pure_conductivity_W_per_m_K": 1.4, "conductivity_in_100_nm_grains_W_per_m_K": 1.2, "conductivity_by_axis_within_one_100_nm_grain_W_per_m_K": {"a": 1.4, "b": 1.4, "c": 1.1}, "frequency_below_which_heat_is_carried_in_100_nm_grains_cm-1": {"50%": 48, "90%": 182}, "percent_of_heat_by_the_lowest_three_branches_in_100_nm_grains": 56, "lattice_thermal_diffusivity_mm2_per_s": 0.46, "isochoric_heat_capacity_MJ_per_m3_K": 3.01, "heat_carriers": {"median_free_path_nm": 12, "median_speed_km_per_s": 1.9, "median_lifetime_ps": 6.3, "percent_of_heat_capacity_that_carries_half_the_heat": 0.41}, "frequency_below_which_heat_is_carried_cm-1": {"50%": 41, "90%": 163}, "percent_of_heat_by_frequency_cm-1": {"0 to 50": 61, "50 to 75": 14, "75 to 100": 7, "100 to 125": 3, "125 to 150": 4, "150 to 175": 3, "175 to 200": 3, "200 to 225": 1, "225 to 250": 1, "over 250": 5}, "percent_of_heat_by_branch": {"1": 22, "2": 28, "3": 12, "4": 2, "5": 1, "6": 1, "7 to 147": 34}, "modes_that_carry_the_most_heat": [{"branch": 2, "at": "q = (1/5, 0, 0)", "equivalent_wavevectors": 6, "frequency_cm-1": 30, "speed_km_per_s": 2.9, "lifetime_ps": 11, "percent_of_heat": 10.3}, {"branch": 1, "at": "q = (1/5, 0, 0)", "equivalent_wavevectors": 6, "frequency_cm-1": 27, "speed_km_per_s": 2.6, "lifetime_ps": 9.5, "percent_of_heat": 7.3}, {"branch": 3, "at": "q = (0, 0, 1)", "equivalent_wavevectors": 2, "frequency_cm-1": 41, "speed_km_per_s": 3.8, "lifetime_ps": 11, "percent_of_heat": 7.0}, {"branch": 2, "at": "q = (0, 1/5, 1)", "equivalent_wavevectors": 6, "frequency_cm-1": 39, "speed_km_per_s": 2.5, "lifetime_ps": 10, "percent_of_heat": 6.4}, {"branch": 1, "at": "q = (1/5, 0, 1)", "equivalent_wavevectors": 6, "frequency_cm-1": 33, "speed_km_per_s": 1.9, "lifetime_ps": 17, "percent_of_heat": 6.4}, {"branch": 1, "at": "q = (0, 1/5, 1)", "equivalent_wavevectors": 6, "frequency_cm-1": 33, "speed_km_per_s": 1.9, "lifetime_ps": 13, "percent_of_heat": 4.4}, {"branch": 2, "at": "q = (1/5, 0, 1)", "equivalent_wavevectors": 6, "frequency_cm-1": 36, "speed_km_per_s": 2.1, "lifetime_ps": 9.6, "percent_of_heat": 4.4}, {"branch": 3, "at": "q = (1/5, 0, 0)", "equivalent_wavevectors": 6, "frequency_cm-1": 48, "speed_km_per_s": 2.8, "lifetime_ps": 4.1, "percent_of_heat": 3.7}], "heat_capacity_weighted_anharmonic_linewidth_percent_of_frequency": 4.4, "cubic_forces_at_classical_thermal_displacements_percent_of_harmonic": 21, "four_phonon_percent_of_heat_carrying_phonons_scattering": 11, "tunnelling_percent_of_conductivity": 40}, "ground_state": {"method": "r²SCAN", "program": "dft", "energy_above_hull_meV_per_atom": 0, "magnetic_order": "none"}, "notes_on_the_results": {"notes": ["The conductivity would be 9% higher without four-phonon scattering, and unchanged in the relaxation-time approximation.", "Our own correction for the longest sound waves, which phono3py's mesh samples poorly, gives 13% of the conductivity.", "Tunnelling isn't calculated again for the mean values without four-phonon scattering, with one isotope of each element and in grains, but is held at 0.55 W/(m K).", "By the fitted force constants, the lowest optical mode at Γ is 51 cm⁻¹, moving the atoms mostly perpendicular to c, with 51% of its kinetic energy on Ta (28% on Ta4 and 19% on Ta1) and 45% on Ba; and the lowest mode of the waves that double the cell, at q = (0, 0, 3/2), is 33 cm⁻¹, moving the atoms mostly perpendicular to c, with 82% of its kinetic energy on Ta (42% on Ta3 and 25% on Ta4) and 13% on O. Under 40 cm⁻¹ the fit can be off by tens of cm⁻¹, and can hide a weak instability.", "At 600 K its phonons are strongly damped. Heat then also shifts their frequencies, which is left out, and can change the value by a third or more.", "A separate calculation of its harmonic spectrum, by frozen waves, found no imaginary mode at its own wavevectors.", "The remaining notes are on the crystal's structure and ground state.", "The ground state's Fermi level lies less than 0.1 eV above a gap of about 1.4 eV, with 1 electron between them for every 49 atoms."]}, "run_times": {"this_property": ["Drawing of randomly displaced supercells: 5 s on 4 vCPUs (Intel Xeon).", "r²SCAN single point, 52 runs: from 54 s (147 atoms, 2×2×2 k-mesh) to 7.5 min (245 atoms, 18 k-points) on 16 vCPUs (AMD EPYC), summing to 3.0 h.", "phono3py and FourPhonon, phonon Boltzmann transport with three-phonon scattering and randomly sampled four-phonon processes, after a fit of force constants to given forces (49 atoms, 75 three-phonon q-points): 10 min on 16 vCPUs (Intel Xeon).", "Together these used 51 vCPU-hours."]}}